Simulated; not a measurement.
{"formula": "Ge5Te4S", "space_group": "Imm2", "property": "electric field gradients and quadrupole couplings", "method": {"name": "r²SCAN+rVV10", "program": "dft", "known_error": "In our tests on 74 crystals, 83 quadrupole couplings of various elements lay typically 10% from the measured ones, and within 25% four times in five, though small ones can be far off."}, "notes": ["The gradients are for atoms at rest. Vzz is the tensor's principal value of largest size. A coupling is the size of eQVzz/h, for the isotope's tabulated quadrupole moment Q (Stone, IAEA, INDC(NDS)-0833, 2021). A site's number counts its element's sites in the structure's order.", "Spin–orbit coupling is left out, which can move the gradients at and beside Te. In our tests it moved some heavy elements' by next to nothing, and Bi's in Bi₂Se₃ by over half.", "The remaining notes are on the crystal's structure and ground state.", "The ground state's two gaps alone don't show whether spin–orbit coupling has inverted the bands."], "caution": "Some of these results are doubtful; see the notes after them.", "structure": {"cell": {"a": 4.07, "b": 29.217, "c": 4.345}, "sites": [["Ge", "2a", 0, 0, 0], ["Ge", "4d", 0, 0.2, 0.0633], ["Ge", "4d", 0, 0.4055, 0.0676], ["Te", "4d", 0, 0.099, 0.1328], ["Te", "4d", 0, 0.3021, 0.1307], ["S", "2b", 0, 0.5, 0.1501]], "relaxed_in": "r²SCAN+rVV10", "starting_structure": "a calculated one from the Alexandria database"}, "values": {"sites": {"Ge1": {"Vzz_1e21_V_per_m2": -4.21, "asymmetry": 0.19, "isotope": "73Ge", "quadrupole_coupling_size_MHz": 19.9, "highest_NQR_line_MHz": 3.31}, "Ge2": {"Vzz_1e21_V_per_m2": 2.78, "asymmetry": 0.58, "isotope": "73Ge", "quadrupole_coupling_size_MHz": 13.2, "highest_NQR_line_MHz": 2.13}, "Ge3": {"Vzz_1e21_V_per_m2": 4.95, "asymmetry": 0.3, "isotope": "73Ge", "quadrupole_coupling_size_MHz": 23.5, "highest_NQR_line_MHz": 3.88}, "Te1": {"Vzz_1e21_V_per_m2": -3.44, "asymmetry": 0.1}, "Te2": {"Vzz_1e21_V_per_m2": -4.01, "asymmetry": 0.69}, "S": {"Vzz_1e21_V_per_m2": 4.36, "asymmetry": 0.9, "Vzz_axis": "along a", "isotope": "33S", "quadrupole_coupling_size_MHz": 7.32, "highest_NQR_line_MHz": 4.13}}}, "ground_state": {"method": "r²SCAN+rVV10", "program": "dft", "energy_above_hull_meV_per_atom": 73, "magnetic_order": "none"}, "notes_on_the_results": {"notes": ["By Löwdin's projections, S's p orbital along the axis of Vzz holds 1.40 electrons, and the two across it 1.53 each on average. These counts move charge from anions to cations, so they compare only between sites with like neighbours, and to about 0.03 electron. In our tests an imbalance of under 0.2 electron followed the gradient poorly.", "Where the asymmetry is near 1, Vzz's sign and axis say little.", "The remaining notes are on the crystal's structure and ground state.", "In r²SCAN+rVV10, a gap as narrow as this crystal's is often half the real one, or less."]}, "run_times": {"this_property": ["r²SCAN+rVV10 single point with electric field gradients (10 atoms, 192 k-points): 34 s on 4 vCPUs (AMD EPYC).", "r²SCAN+rVV10 single point (10 atoms, 192 k-points): 59 s on 4 vCPUs (AMD EPYC).", "Together these used 6.2 vCPU-minutes."]}}